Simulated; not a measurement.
{"formula": "LaTiIr2Zn", "space_group": "I-4m2", "property": "Mössbauer parameters", "of": {"nucleus": "193Ir"}, "method": {"name": "r²SCAN", "program": "dft", "known_error": "These runs use's own PAW data, which differ from the ground state's."}, "notes": ["Spin–orbit coupling is left out, which can move the gradients at and beside Ir. In our tests it moved some heavy elements' by next to nothing, and Bi's in Bi₂Se₃ by over half."], "values": {"sites": {"Ir": {"isomer_shift_mm_per_s": 2.19, "quadrupole_splitting_mm_per_s": -3.75, "Vzz_1e21_V_per_m2": -23.1, "asymmetry": 0.57, "Vzz_axis": "along c (towards a neighbouring Ir)"}}}, "structure": {"cell": {"a": 4.093, "c": 11.46}, "sites": [["La", "2a", 0, 0, 0], ["Ti", "2c", 0, 0.5, 0.25], ["Ir", "4e", 0, 0, 0.3856], ["Zn", "2d", 0, 0.5, 0.75]], "relaxed_in": "r²SCAN", "starting_structure": "a calculated one from the Alexandria database"}, "ground_state": {"method": "r²SCAN", "program": "dft", "energy_above_hull_meV_per_atom": 60, "magnetic_order": "none"}, "notes_on_the_results": {"notes": ["The parameters are for atoms at rest. Velocities are for the γ ray of 73 keV. The splitting has the sign of eQVzz, for the ground level's tabulated quadrupole moment Q of +751 mb (Stone, IAEA, INDC(NDS)-0833, 2021).", "By Löwdin's projections in the DFT code, Ir's d orbitals hold 8.21 electrons, and dxy + dx²−y² − (dxz + dyz)/2 − dz² is +0.13, with z along the axis of Vzz. These counts move charge from anions to cations, so they compare only between sites with like neighbours, and to about 0.03 electron. A positive imbalance makes Vzz more positive, but uneven p orbitals, which aren't counted, often outweigh it.", "The isomer shift is against Ir metal, from the density at the nucleus by a straight line that is fitted to the measured shifts of 7 sites. So few sites make the known error itself unsure, and five of them are complex ions, which we calculated in salts of our own choice."]}, "run_times": {"this_property": ["r²SCAN single point with electric field gradients (5 atoms, 4,000 k-points): 45 s on 4 vCPUs (Intel Xeon).", "r²SCAN single point with electric field gradients on a coarser k-mesh as a check (5 atoms, 1,944 k-points): 36 s on 4 vCPUs (Intel Xeon).", "r²SCAN single point (5 atoms, 864 k-points): 26 s on 4 vCPUs (AMD EPYC).", "Together these used 7.1 vCPU-minutes."]}}